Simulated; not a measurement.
{"film": "amorphous In₂O₃", "defect": "one added H", "method": "Plane-wave PAW DFT in VASP 6.6.1, with the potentials In_d, Ga_d_GW, Zn, O and H, at 450 eV, in a periodic amorphous cell of about 72 metal atoms, made self-consistent at the one k-point (¼, ¼, ¼). Each run begins with a rough one in PBEsol, which in a charged cell gives a BRMIX warning, as it starts from neutral atoms. Every run is a single point at a structure that r²SCAN relaxed in our DFT code, in a cell that a learned potential had quenched. A defect's structure is a minimum from a search about one site. It needn't be the lowest there, nor its charge the stable one. The cell has one defect for about 100 O, and a uniform background cancels any charge. Its O are matched to the perfect film's by the least movement, which also names any vacant site, and a distance from the defect is from the nearest of that site and its H. r²SCAN and LAK are meta-GGAs, and HSE06 is a screened hybrid. A shift is a core electron's binding energy, as XPS sees it, less its element's mean in the perfect cell. An initial-state shift has no hole, and is that of the depth of r²SCAN's 1s level, for the metals too. A shift with the hole comes from the cost in total energy of taking an electron from one atom's O 1s, In 3d, Ga 2p or Zn 2p shell and out of the cell, while the valence electrons relax, without spin, and the atoms and the other core electrons are held. That cost less the 1s level's depth is set against its mean over eight O, or two atoms of that metal, drawn at random from the perfect cell, and the difference is added to the initial-state shift. A defect's cell is aligned with the perfect one on the levels of the half of the atoms that lie furthest from the defect. The atoms described are any hydroxyl's O, the nearest metal to any H on metal and, where electrons are trapped, the nearby metal or pair of metals whose spheres gain most s electrons in r²SCAN. Beside an H, those must also match the metals that hold the electrons in our DFT code. If that leaves no O or no metal, the most changed one is added, which is that within 4 Å whose 1s level the defect moves most, up or down. In, Ga and Zn count as bonded to O within 2.65, 2.35 and 2.5 Å, and to H within 2.45, 2.2 and 2.25, and H to O within 1.3.", "film's_making": "The film is modelled by 7 cubic, periodic and stoichiometric cells of 180 atoms, with no surface and no hydrogen of their own. A learned potential cooled each from a melt, at 30 K/ps from 1,900 to 700 K, at no pressure. Most compositions were cooled more slowly, but those like this one then tend to crystallise. 5 more of this film's cells were dropped for beginning to crystallise. r²SCAN relaxed the cells to zero pressure, though a cube keeps a shear stress of about 1 GPa, and aged them: it put a vacancy (neutral, and +2) or a proton at each O, or a hydride beside each metal atom, relaxed, undid that and relaxed again, and kept any form that was over 0.04 eV lower with no O–O or metal–metal bond. A wider search can still find lower ones. A sputtered or ALD film isn't made so, and its structure may differ.", "known_errors": "An initial-state shift can have the wrong sign beside a defect: in our first 450 or so defects, r²SCAN's hole added 0.4 to 1.0 eV at a hydroxyl, and took 0.3 to 1.0 eV from a metal with trapped electrons, 0.2 ± 0.1 from a hydride's metal and 0.1 ± 0.2 from an O beside a vacancy. Beside a charged defect that was alone, with no free carriers, the shifts would be roughly 0.2 eV higher for each positive charge and lower for each negative one, which can be 100% of them, and that isn't added. The few drawn atoms leave the zero of the shifts with a hole unsure by about 0.04 eV, or 8% of a shift of 0.5 eV. In five defects' cells, a cutoff of 600 eV or four k-points moved r²SCAN's shifts by at most 0.01 eV, or 2% of their mean size. Between gases, such shifts were within about 5% of those of PySCF with all electrons, though each metal had only two or three gases. No larger cell was tried, and no second code has repeated a film.", "lab_check": "Against hydroxyls' measured O 1s shifts in eight crystalline hydroxides and oxyhydroxides, r²SCAN's were 14% (0.16 eV) off on average, mostly too small, which passes our bar of 25%. LAK's and HSE06's were 12% off. In amorphous InGaZnO₄, ZnGa₂O₄ and ZnAl₂O₄, seven separations of O 1s from a metal's line, less the same in that metal's own oxide, were 92% (0.23 eV) off in r²SCAN, which misses that bar, though the sources themselves scatter by 0.1 to 0.3 eV. The shifts of metal–metal bonds in GaSe and InSe had the right sign and were 33% too small, but are too few for a test. No shift at a vacancy or a hydride was checked.", "series": "XPS shifts: added H atoms in amorphous In₂O₃", "cell": {"name": "cell 7, site 78", "atoms_with_no_defect": "In72 O108", "side_Å": 13.59, "film's_density_g/cm³": 6.77}, "charge": "−1", "hydrogen_is": "H on metal", "atoms_within_4_Å_of_the_defect_or_described_below,_by_their_numbers_in_this_cell,_xyz_in_Å": "H 180: 0.00 0.00 0.00; In 15: 0.05 -1.72 -0.77; O 114: 1.61 -1.88 0.75; In 28: 2.22 0.03 1.61; O 74: -2.00 -1.88 -0.09; In 3: -1.07 2.64 -0.39; O 97: -2.12 1.16 -1.62; O 107: 0.38 2.19 -1.88; O 95: 0.21 -1.09 -2.72; In 44: -3.11 0.04 0.11; In 63: -0.50 0.79 -3.02; O 109: 0.64 0.95 2.95; O 90: 2.77 1.52 0.18; O 78: -2.38 1.80 1.14; In 53: -1.52 -2.33 2.01; O 160: 0.09 3.38 1.11; O 127: -2.89 -0.74 2.18; In 68: -0.99 2.39 2.72; In 62: 2.22 2.91 -1.37; O 113: 0.15 -3.80 -1.13", "about_this_form": ["This form came from a search for H on metal, which usually isn't the lowest at this charge: in r²SCAN a hydroxyl beside a metal–metal bond is often lower."], "atoms": [{"line": "O 1s of atom 114", "is": "the most changed O within 4 Å", "neighbours_(and_how_many_O_each_metal_has)": "In at 2.16 Å (6 O), In at 2.19 Å (6 O), In at 2.19 Å (4 O), In at 2.35 Å (6 O)", "from_the_defect_Å": 2.59, "in_the_perfect_film": "In at 2.12 Å (4 O), In at 2.18 Å (6 O), In at 2.23 Å (6 O)", "moved_from_there_Å": 0.29, "initial-state_shift_in_r²SCAN_eV": 0.12, "of_which_the_change_from_the_perfect_film_eV": -0.29, "shift_with_the_hole_eV": {"r²SCAN": -0.06, "LAK": -0.08, "HSE06": -0.07}}, {"line": "In 3d of atom 15", "is": "the nearest metal to an H on metal", "neighbours": "O at 2.05, 2.11, 2.16 and 2.19 Å; H at 1.88 Å; nearest metal In at 3.25 Å", "from_the_defect_Å": 1.88, "in_the_perfect_film": "O at 2.00, 2.04, 2.10 and 2.12 Å; nearest metal In at 3.37 Å", "moved_from_there_Å": 0.31, "initial-state_shift_in_r²SCAN_eV": -0.24, "of_which_the_change_from_the_perfect_film_eV": -0.25, "shift_with_the_hole_eV": {"r²SCAN": -0.43, "LAK": -0.48, "HSE06": -0.48}}], "other_atoms_within_4_Å": {"columns": "the atom (and its neighbours), its distance from the defect in Å, its initial-state shift in r²SCAN, and the change in that from the perfect film, in eV", "rows": ["In 28 (6 O) 2.74 0.04 0.11", "O 74 (In4) 2.74 0.04 -0.26", "In 3 (5 O) 2.88 -0.24 0.04", "O 97 (In4) 2.91 0.20 0.04", "O 107 (In3) 2.91 -0.23 0.00", "O 95 (In3) 2.94 -0.64 -0.24", "In 44 (6 O) 3.12 0.15 0.03", "In 63 (4 O, was 5 O) 3.16 0.17 -0.06", "O 109 (In4) 3.16 0.01 -0.06", "O 90 (In4) 3.17 -0.08 0.04", "O 78 (In4) 3.20 -0.08 -0.05", "In 53 (5 O) 3.43 0.11 0.03", "O 160 (In3) 3.56 -0.24 0.04", "O 127 (In3) 3.70 -0.35 0.00", "In 68 (6 O) 3.75 -0.04 -0.01", "In 62 (5 O) 3.91 -0.09 0.08", "O 113 (In3) 3.96 -0.38 -0.14"]}, "initial-state_shifts_in_r²SCAN_of_the_cell's_108_O": {"mean_change_from_the_perfect_film_of_the_11_within_4_Å_eV": -0.08, "greatest_eV": {"here": 0.89, "at_the_same_sites_in_the_perfect_film": 0.82}, "number_over_+0.8_eV": {"here": 1, "at_the_same_sites_in_the_perfect_film": 1}}, "rough_addition_to_the_shifts_beside_the_defect_if_it_were_alone,_with_no_background_or_free_carriers,_as_a_point_charge_in_the_film's_calculated_static_permittivity_eV": -0.15, "mean_seconds_for_one_hole_on_16_vCPUs,_with_the_last_two_starting_from_r²SCAN's_orbitals": {"the start in PBEsol": 297, "r²SCAN": 494, "LAK": 818, "HSE06": 2744}, "run_times": ["r²SCAN ground state, with core levels and field gradients, in VASP, 2 runs (180 to 181 atoms): 506 to 1,107 s each on 16 vCPUs (Intel Xeon).", "single points with a core hole in r²SCAN, then LAK, then HSE06, in VASP, 2 runs (181 atoms): 4,095 to 4,613 s each on 16 vCPUs (AMD EPYC, Intel Xeon).", "LAK ground state, with core levels and field gradients, in VASP (181 atoms): 969 s on 16 vCPUs (Intel Xeon).", "HSE06 ground state, with core levels and field gradients, in VASP (181 atoms): 2,456 s on 16 vCPUs (Intel Xeon)."]}